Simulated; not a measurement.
{"formula": "InTaO4", "space_group": "P2/c", "property": "band gap under pressure", "method": {"name": "r²SCAN, from cells of slightly less and more volume with the shape and atoms relaxed, at 0 K", "program": "dft", "known_error": "In our tests of r²SCAN on nine mostly stiff crystals without moments, the gap's dE/d ln V was on average 1.0 eV from the measured one and its dE/dP 7 meV per GPa, though a soft crystal's error per GPa can be many times that."}, "notes": ["The slopes leave out spin–orbit coupling, which can change them.", "The remaining notes are on the crystal's structure and ground state.", "In a wide-gap oxide of Ti, V, Nb, Ta, Mo or W, the gap in r²SCAN is typically 0 to 15% below the measured edge of absorption, by our tests."], "values": {"gap_slope_with_pressure_meV_per_GPa": 29.3, "gap_slope_with_log_volume_eV": -5.55, "least_direct_gap_slope_with_log_volume_eV": -5.27, "hydrostatic_bulk_modulus_GPa": 190}, "measured": ["The measured bulk modulus is 179 GPa, at room temperature, by x-ray diffraction under pressure, on a powder (Errandonea et al., arXiv:1610.06739, 2016).", "Crystals usually soften as they warm, so a modulus that is measured at room temperature tends to lie below the true one at 0 K.", "Measured: bulk modulus 179 GPa (wolframite).", "Measured: bulk modulus 179 GPa (powder, X-ray diffraction under pressure)."], "structure": {"cell": {"a": 4.843, "b": 5.799, "c": 5.168, "beta": 91.31}, "sites": [["In", "2e", 0, 0.1772, 0.25], ["Ta", "2f", 0.5, 0.6733, 0.25], ["O", "4g", 0.2404, 0.1202, 0.5994], ["O", "4g", 0.2856, 0.3969, 0.0633]], "relaxed_in": "r²SCAN", "starting_structure": "a measured one from the Crystallography Open Database"}, "ground_state": {"method": "r²SCAN", "program": "dft", "energy_above_hull_meV_per_atom": 0, "band_gap_eV": 4.26, "band_gap_with_spin_orbit_eV": 4.25, "magnetic_order": "none"}, "notes_on_the_results": {"notes": ["With 2% less and more volume (steps of 0.02 in ln V), and the shape and atoms relaxed, the pressure changes by +3.93 and −3.65 GPa, which is a bulk modulus of 190 GPa. Each 1% of volume changes a by 0.28%, b by 0.41% and c by 0.31%, and the angles too.", "The r²SCAN gap changes by +109 meV when squeezed and by −113 meV when stretched, so dE/d ln V is −5.55 eV and dE/dP is 29.3 meV per GPa.", "The least direct gap changes by +102 meV when squeezed and by −109 meV when stretched, so its dE/d ln V is −5.27 eV and its dE/dP is 27.8 meV per GPa."]}, "run_times": {"this_property": ["r²SCAN relaxation in a fixed cell, 7 runs (12 atoms, 256 k-points): from 10 s (2 steps) to 51 s (4 steps) on 16 vCPUs (AMD EPYC), summing to 3.0 min.", "r²SCAN single point with band energies, 3 runs (12 atoms, 72 k-points): from 10 s (bands at 50 k-points) to 14 s (bands at 75 k-points) on 4 vCPUs (AMD EPYC), summing to 35 s.", "Together these used 50 vCPU-minutes."]}}